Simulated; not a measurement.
{"material": "YIr on AlN(0001)", "family": "contacts to nitride semiconductors", "design": {"semiconductor": "AlN", "face": "(0001)", "contact": "YIr"}, "name": "YIr on AlN(0001)", "semiconductor": "AlN", "semiconductor_face": "(0001)", "contact": "YIr", "contact_structure": "relaxed from COD 1523282", "contact_space_group": "Pm-3m", "spin": "none, so any magnetic order is left out", "terminating_element": null, "segregated_element": null, "method": "Periodic cells of alternating semiconductor and contact, each with two interfaces and its own orientation of the contact, which takes the strain. The learned potential PET-MAD chose each cell's endings and arrangement. Our DFT code then relaxed all but the semiconductor's middle in r²SCAN (PAW, 480 eV). A barrier joins r²SCAN's Fermi level to the bulk's HSE06 band edges through the electrostatic potential in that middle, with spin–orbit coupling in the valence edge. It is the named face's, and the interface energy is the mean of that face's and the opposite one's. The interface energy is against the bulk semiconductor and the strained contact, whose strain energy is the learned potential's, at the chemical potentials given, which are in the middle of any range that is left free, and against the pure element for any added atoms. That with no reservoir has each cell at the potentials that favour it least, of those that the two crystals allow. A relaxation has settled once its forces are under 0.12 eV/Å and the next step promises under 0.03 eV, or once they are under 0.35 eV/Å and two steps have gained under 0.03 eV.", "check_against_measurements": {"summary": "This method failed its comparison with measurements on such contacts. Against published electron barriers of 13 contacts on GaN and AlN, it was 1.16 eV off (root mean square), though studies of n-type and p-type layers differ by more than that among themselves. Within one study, the difference between two contacts was 1.00 eV off, which is worse than the 0.42 eV of predicting none. AlGaN₂, BN, most compounds and interface energies are unchecked. That comparison came before the search was made to favour stoichiometric faces, and a rerun of most of its cases was still worse than predicting none. The calculated gaps of GaN and AlN are 3.15 and 5.61 eV, against a measured 3.43 (Liu et al., MRS Proceedings) and 6.02 (Physical Review B 82, 075208, 2010). So these values are this method's, and aren't known to be a real contact's.", "properties": {}}, "notes": ["on this polar face the barrier is rough, as the potential's slope in the semiconductor's middle is followed in a straight line to the face", "every interface is clean and at 0 K; the search lets the outer 3 to 4 Å of each crystal mix, which for a reactive metal can take up most or all of the contact, as that may be only 11 Å thick", "the search is short and can miss the lowest arrangement, and the barriers have no image lowering or band bending", "the k-mesh is shifted to leave out the zone's centre, so states at a band's very edge aren't sampled; a negative barrier means that the Fermi level lies in the band, and its size is rough", "VASP supplied the band edges' small steps from the k-mesh to the true extrema, and the spin–orbit shift", "in choosing the cells, any more or less N than a stoichiometric face has was priced at whichever end of the semiconductor's range of chemical potentials favours it least", "the search could add or remove outer atoms, so the element that meets the contact needn't be the one that usually ends this face"], "caution": "Some of these results are doubtful; see the notes after them.", "electron_barrier_eV": 2.53, "hole_barrier_eV": 3.07, "hse06_band_gap_eV": 5.61, "interface_energy_J_per_m2": 1.46, "interface_energy_with_no_reservoir_J_per_m2": 1.78, "values_are": "means over the cells", "cells_without_a_result": 0, "barrier_standard_error_eV": 0.72, "barrier_standard_error_is": "from these cells' scatter", "chemical_potentials_against_the_elements_eV": {"Al": -1.63, "N": -1.63, "Y": -0.88, "Ir": -0.88}, "cells": [{"contact_face": "(111)", "contact_strains_percent": [-1.8, -1.8], "area_angstrom2": 58.5, "formula": "Al63Ir18N63Y21", "electron_barrier_eV": 1.81, "hole_barrier_eV": 3.8, "interface_energy_J_per_m2": 1.43, "rough_electron_barrier_at_the_opposite_face_eV": 3.08, "k_mesh": [4, 4, 1], "largest_force_eV_per_angstrom": 0.105, "relaxation_settled": true, "thickest_mixed_layer_angstrom": 1.5, "contact_atoms": 39, "contact_atoms_over_3.6_angstrom_from_the_semiconductors": 26, "structure_from_the_learned_potential": {"lattice_angstrom": [[-1.553, 8.069, 0.0], [-6.212, -5.38, 0.0], [0.179, 1.87, 36.809]], "species": ["Ir", "Ir", "Ir", "Y", "Y", "Y", "Ir", "Ir", "Ir", "Y", "Y", "Y", "Y", "N", "N", "N", "N", "N", "N", "N", "Al", "Al", "Al", "Al", "Al", "Al", "Al", "N", "N", "N", "N", "N", "N", "N", "Al", "Al", "Al", "Al", "Al", "Al", "Al", "N", "N", "N", "N", "N", "N", "N", "Al", "Al", "Al", "Al", "Al", "Al", "Al", "N", "N", "N", "N", "N", "N", "N", "Al", "Al", "Al", "Al", "Al", "Al", "Al", "N", "N", "N", "N", "N", "N", "N", "Al", "Al", "Al", "Al", "Al", "Al", "Al", "N", "N", "N", "N", "N", "N", "N", "Al", "Al", "Al", "Al", "Al", "Al", "Al", "N", "N", "N", "N", "N", "N", "N", "Al", "Al", "Al", "Al", "Al", "Al", "Al", "N", "N", "N", "N", "N", "N", "N", "Al", "Al", "Al", "Al", "Al", "Al", "Al", "Al", "N", "N", "N", "N", "N", "N", "N", "Al", "Al", "Al", "Al", "Al", "Y", "Y", "Ir", "Al", "Ir", "Ir", "Y", "Y", "Y", "Ir", "Ir", "Ir", "Y", "Y", "Y", "Ir", "Ir", "Ir", "Y", "Y", "Y", "Ir", "Ir", "Ir", "Y", "Y", "Y"], "cartesian_positions_angstrom": [[-1.784, 3.785, -16.09], [-3.264, -0.7, -15.829], [-6.447, 2.872, -15.81], [-5.485, -2.431, -14.96], [-3.778, 2.087, -14.883], [-2.227, 6.275, -14.783], [-4.645, 4.75, -14.022], [-1.183, 1.082, -14.012], [-5.668, 0.254, -13.945], [-3.053, -0.515, -12.667], [-6.621, 2.86, -12.543], [-3.236, 3.758, -11.942], [-6.152, -1.708, -11.847], [-4.653, 2.738, -10.408], [-7.696, 2.665, -10.352], [-1.564, 2.776, -10.341], [-3.08, -0.028, -10.332], [-4.747, -2.648, -10.3], [-3.139, 5.319, -10.273], [-6.198, -0.073, -10.217], [-1.502, -0.919, -9.751], [-3.098, 1.756, -9.727], [-6.176, 1.747, -9.699], [-6.254, -3.65, -9.666], [-4.759, 4.525, -9.639], [-4.598, -0.866, -9.588], [-1.572, 4.534, -9.543], [-3.107, 1.794, -7.82], [-1.539, -0.902, -7.816], [-6.192, 1.789, -7.794], [-6.231, -3.595, -7.782], [-4.686, 4.484, -7.767], [-4.639, -0.899, -7.727], [-1.561, 4.488, -7.7], [-7.758, 2.674, -7.189], [-4.654, 2.686, -7.179], [-3.076, 0.003, -7.177], [-1.565, 2.68, -7.162], [-3.128, 5.393, -7.163], [-4.681, -2.696, -7.152], [-6.199, 0.007, -7.152], [-4.666, -2.694, -5.27], [-6.209, 0.003, -5.268], [-3.096, 0.003, -5.283], [-4.655, 2.688, -5.285], [0.003, -0.005, -5.29], [-1.557, 2.684, -5.275], [-3.116, 5.384, -5.275], [-6.216, -3.593, -4.674], [-1.556, 4.484, -4.681], [-4.655, -0.896, -4.678], [-6.21, 1.794, -4.676], [-1.55, -0.896, -4.675], [-3.107, 1.791, -4.672], [-4.662, 4.481, -4.675], [-6.212, -3.586, -2.781], [-1.553, 4.483, -2.781], [-4.659, -0.897, -2.781], [-6.212, 1.793, -2.781], [-1.553, -0.897, -2.781], [-3.106, 1.793, -2.781], [-4.659, 4.483, -2.781], [-4.659, -2.69, -2.193], [-6.212, 0.0, -2.193], [-3.106, 0.0, -2.193], [-4.659, 2.69, -2.193], [0.0, 0.0, -2.193], [-1.553, 2.69, -2.193], [-3.106, 5.38, -2.193], [-4.659, -2.69, -0.294], [-6.212, 0.0, -0.294], [-3.106, 0.0, -0.294], [-4.659, 2.69, -0.294], [0.0, 0.0, -0.294], [-1.553, 2.69, -0.294], [-3.106, 5.38, -0.294], [-6.212, -3.586, 0.294], [-1.553, 4.483, 0.294], [-4.659, -0.897, 0.294], [-6.212, 1.793, 0.294], [-1.553, -0.897, 0.294], [-3.106, 1.793, 0.294], [-4.659, 4.483, 0.294], [-6.212, -3.586, 2.193], [-1.553, 4.483, 2.193], [-4.659, -0.897, 2.193], [-6.212, 1.793, 2.193], [-1.553, -0.897, 2.193], [-3.106, 1.793, 2.193], [-4.659, 4.483, 2.193], [-4.659, -2.69, 2.781], [-6.212, 0.0, 2.781], [-3.106, 0.0, 2.781], [-4.659, 2.69, 2.781], [0.0, 0.0, 2.781], [-1.553, 2.69, 2.781], [-3.106, 5.38, 2.781], [-4.648, -2.686, 4.676], [-6.216, -0.014, 4.722], [-3.118, 0.003, 4.673], [-4.651, 2.694, 4.678], [0.0, 0.002, 4.691], [-1.561, 2.696, 4.717], [-3.101, 5.375, 4.721], [-6.197, -3.571, 5.233], [-1.556, 4.48, 5.288], [-4.643, -0.91, 5.273], [-6.195, 1.799, 5.23], [-1.573, -0.883, 5.236], [-3.122, 1.781, 5.269], [-4.67, 4.477, 5.268], [-6.181, -3.571, 7.123], [-6.171, 1.815, 7.124], [-1.588, -0.857, 7.13], [-3.134, 1.763, 7.18], [-4.677, 4.488, 7.186], [-4.638, -0.921, 7.193], [-1.556, 4.482, 7.354], [-7.754, 2.693, 7.596], [-6.102, 0.071, 7.692], [-3.206, 5.468, 7.701], [-1.556, 2.533, 7.721], [-4.639, 2.706, 7.805], [-4.665, -2.7, 7.829], [-3.127, -0.002, 7.849], [-1.538, 4.448, 9.342], [-0.022, 0.026, 9.426], [-1.491, 2.674, 9.646], [-3.056, 5.435, 9.672], [-6.239, 0.066, 9.671], [-4.713, 2.738, 9.692], [-3.151, -0.11, 9.744], [-4.65, -2.719, 9.772], [-6.294, 1.925, 10.154], [-1.494, -0.784, 10.232], [-6.23, -3.681, 10.271], [-4.562, 4.483, 10.384], [-4.72, -0.923, 10.458], [-3.131, 1.785, 11.042], [-1.514, 5.341, 12.035], [-0.26, 0.191, 12.435], [-4.693, -3.223, 12.528], [-3.822, 4.045, 12.919], [-5.244, -0.773, 12.976], [-2.602, -1.29, 13.683], [-5.623, 2.051, 13.78], [-1.126, 2.754, 13.899], [-1.569, 5.621, 14.828], [-3.172, 1.179, 14.996], [-4.696, -3.319, 14.993], [-3.658, 3.899, 15.896], [-5.215, -0.631, 15.913], [-0.533, 0.22, 15.885], [-1.061, 2.924, 16.863], [-2.63, -1.509, 16.838], [-5.738, 2.09, 16.873], [-4.696, -3.319, 17.954], [-1.587, 5.644, 17.875], [-3.137, 1.176, 17.932], [-3.641, 3.87, 18.906], [-5.236, -0.608, 18.881], [-0.546, 0.243, 18.922], [-1.06, 2.894, 19.93], [-2.66, -1.5, 19.889], [-5.691, 2.105, 19.927]]}, "structure_relaxed_in_r2scan": {"lattice_angstrom": [[-1.553, 8.069, 0.0], [-6.212, -5.38, 0.0], [0.178, 1.866, 36.808]], "species": ["Ir", "Ir", "Ir", "Y", "Y", "Y", "Ir", "Ir", "Ir", "Y", "Y", "Y", "Y", "N", "N", "N", "N", "N", "N", "N", "Al", "Al", "Al", "Al", "Al", "Al", "Al", "N", "N", "N", "N", "N", "N", "N", "Al", "Al", "Al", "Al", "Al", "Al", "Al", "N", "N", "N", "N", "N", "N", "N", "Al", "Al", "Al", "Al", "Al", "Al", "Al", "N", "N", "N", "N", "N", "N", "N", "Al", "Al", "Al", "Al", "Al", "Al", "Al", "N", "N", "N", "N", "N", "N", "N", "Al", "Al", "Al", "Al", "Al", "Al", "Al", "N", "N", "N", "N", "N", "N", "N", "Al", "Al", "Al", "Al", "Al", "Al", "Al", "N", "N", "N", "N", "N", "N", "N", "Al", "Al", "Al", "Al", "Al", "Al", "Al", "N", "N", "N", "N", "N", "N", "N", "Al", "Al", "Al", "Al", "Al", "Al", "Al", "Al", "N", "N", "N", "N", "N", "N", "N", "Al", "Al", "Al", "Al", "Al", "Y", "Y", "Ir", "Al", "Ir", "Ir", "Y", "Y", "Y", "Ir", "Ir", "Ir", "Y", "Y", "Y", "Ir", "Ir", "Ir", "Y", "Y", "Y", "Ir", "Ir", "Ir", "Y", "Y", "Y"], "cartesian_positions_angstrom": [[-1.792, 3.802, -16.066], [-3.281, -0.673, -15.841], [-6.459, 2.883, -15.829], [-5.48, -2.421, -14.952], [-3.805, 2.091, -14.893], [-2.245, 6.321, -14.794], [-4.64, 4.751, -14.006], [-1.206, 1.137, -13.961], [-5.698, 0.258, -13.939], [-3.082, -0.471, -12.678], [-6.632, 2.838, -12.575], [-3.234, 3.762, -11.957], [-6.144, -1.706, -11.85], [-4.652, 2.744, -10.367], [-7.696, 2.673, -10.31], [-1.564, 2.776, -10.308], [-3.085, -0.026, -10.299], [-4.742, -2.64, -10.257], [-3.137, 5.325, -10.237], [-6.197, -0.068, -10.163], [-1.504, -0.914, -9.762], [-3.101, 1.762, -9.73], [-6.175, 1.755, -9.701], [-6.25, -3.643, -9.66], [-4.755, 4.529, -9.64], [-4.601, -0.865, -9.574], [-1.573, 4.535, -9.538], [-3.106, 1.794, -7.801], [-1.538, -0.901, -7.798], [-6.191, 1.789, -7.773], [-6.232, -3.592, -7.757], [-4.684, 4.484, -7.747], [-4.637, -0.898, -7.698], [-1.563, 4.486, -7.678], [-7.757, 2.674, -7.197], [-4.654, 2.686, -7.184], [-3.074, 0.004, -7.181], [-1.566, 2.68, -7.164], [-3.128, 5.394, -7.169], [-4.679, -2.696, -7.156], [-6.2, 0.008, -7.161], [-4.667, -2.694, -5.258], [-6.208, 0.003, -5.257], [-3.095, 0.005, -5.271], [-4.653, 2.688, -5.274], [0.004, -0.005, -5.279], [-1.556, 2.684, -5.262], [-3.116, 5.384, -5.263], [-6.216, -3.594, -4.684], [-1.556, 4.484, -4.692], [-4.654, -0.895, -4.689], [-6.209, 1.795, -4.686], [-1.549, -0.895, -4.684], [-3.106, 1.792, -4.68], [-4.662, 4.481, -4.684], [-6.212, -3.586, -2.781], [-1.553, 4.483, -2.781], [-4.659, -0.897, -2.781], [-6.212, 1.793, -2.781], [-1.553, -0.897, -2.781], [-3.106, 1.793, -2.781], [-4.659, 4.483, -2.781], [-4.659, -2.69, -2.193], [-6.212, 0.0, -2.193], [-3.106, 0.0, -2.193], [-4.659, 2.69, -2.193], [0.0, 0.0, -2.193], [-1.553, 2.69, -2.193], [-3.106, 5.38, -2.193], [-4.659, -2.69, -0.294], [-6.212, 0.0, -0.294], [-3.106, 0.0, -0.294], [-4.659, 2.69, -0.294], [0.0, 0.0, -0.294], [-1.553, 2.69, -0.294], [-3.106, 5.38, -0.294], [-6.212, -3.586, 0.294], [-1.553, 4.483, 0.294], [-4.659, -0.897, 0.294], [-6.212, 1.793, 0.294], [-1.553, -0.897, 0.294], [-3.106, 1.793, 0.294], [-4.659, 4.483, 0.294], [-6.212, -3.586, 2.193], [-1.553, 4.483, 2.193], [-4.659, -0.897, 2.193], [-6.212, 1.793, 2.193], [-1.553, -0.897, 2.193], [-3.106, 1.793, 2.193], [-4.659, 4.483, 2.193], [-4.659, -2.69, 2.781], [-6.212, 0.0, 2.781], [-3.106, 0.0, 2.781], [-4.659, 2.69, 2.781], [0.0, 0.0, 2.781], [-1.553, 2.69, 2.781], [-3.106, 5.38, 2.781], [-4.647, -2.687, 4.67], [-6.218, -0.018, 4.71], [-3.119, 0.0, 4.667], [-4.651, 2.695, 4.672], [0.001, -0.0, 4.68], [-1.56, 2.698, 4.706], [-3.098, 5.371, 4.709], [-6.196, -3.573, 5.239], [-1.556, 4.478, 5.312], [-4.646, -0.91, 5.285], [-6.194, 1.794, 5.236], [-1.572, -0.887, 5.242], [-3.119, 1.78, 5.274], [-4.668, 4.478, 5.28], [-6.18, -3.576, 7.113], [-6.169, 1.806, 7.113], [-1.586, -0.865, 7.122], [-3.131, 1.762, 7.17], [-4.677, 4.49, 7.184], [-4.644, -0.922, 7.191], [-1.561, 4.479, 7.341], [-7.749, 2.687, 7.614], [-6.106, 0.069, 7.731], [-3.206, 5.467, 7.736], [-1.551, 2.53, 7.743], [-4.641, 2.703, 7.822], [-4.668, -2.703, 7.86], [-3.125, -0.006, 7.866], [-1.538, 4.441, 9.383], [-0.011, 0.019, 9.422], [-1.478, 2.664, 9.63], [-3.059, 5.435, 9.675], [-6.237, 0.061, 9.669], [-4.714, 2.74, 9.686], [-3.15, -0.119, 9.743], [-4.648, -2.72, 9.794], [-6.292, 1.93, 10.21], [-1.485, -0.772, 10.256], [-6.231, -3.693, 10.284], [-4.556, 4.476, 10.407], [-4.725, -0.915, 10.474], [-3.12, 1.79, 11.043], [-1.522, 5.391, 12.061], [-0.296, 0.223, 12.469], [-4.696, -3.216, 12.543], [-3.83, 4.054, 12.902], [-5.241, -0.769, 12.956], [-2.612, -1.29, 13.693], [-5.625, 2.063, 13.774], [-1.127, 2.784, 13.897], [-1.561, 5.63, 14.84], [-3.171, 1.197, 14.978], [-4.693, -3.295, 14.981], [-3.663, 3.916, 15.895], [-5.211, -0.612, 15.912], [-0.536, 0.233, 15.878], [-1.067, 2.946, 16.863], [-2.634, -1.495, 16.85], [-5.735, 2.102, 16.864], [-4.702, -3.305, 17.948], [-1.585, 5.659, 17.883], [-3.139, 1.195, 17.92], [-3.655, 3.887, 18.896], [-5.23, -0.598, 18.888], [-0.556, 0.264, 18.909], [-1.074, 2.921, 19.942], [-2.662, -1.484, 19.895], [-5.706, 2.109, 19.923]]}}, {"contact_face": "(111)", "contact_strains_percent": [-3.6, -3.6], "area_angstrom2": 75.2, "formula": "Al81Ir24N81Y27", "electron_barrier_eV": 3.26, "hole_barrier_eV": 2.35, "interface_energy_J_per_m2": 1.48, "rough_electron_barrier_at_the_opposite_face_eV": 2.48, "k_mesh": [4, 4, 1], "largest_force_eV_per_angstrom": 0.03, "relaxation_settled": true, "thickest_mixed_layer_angstrom": 1.3, "contact_atoms": 51, "contact_atoms_over_3.6_angstrom_from_the_semiconductors": 35, "structure_from_the_learned_potential": {"lattice_angstrom": [[9.318, 0.0, 0.0], [-4.659, 8.069, 0.0], [2.334, -1.37, 36.809]], "species": ["Ir", "Ir", "Ir", "Y", "Y", "Y", "Y", "Ir", "Ir", "Ir", "Ir", "Ir", "Y", "Y", "Y", "Y", "Y", "Y", "N", "N", "N", "N", "N", "N", "N", "N", "N", "Al", "Al", "Al", "Al", "Al", "Al", "Al", "Al", "Al", "N", "N", "N", "N", "N", "N", "N", "N", "N", "Al", "Al", "Al", "Al", "Al", "Al", "Al", "Al", "Al", "N", "N", "N", "N", "N", "N", "N", "N", "N", "Al", "Al", "Al", "Al", "Al", "Al", "Al", "Al", "Al", "N", "N", "N", "N", "N", "N", "N", "N", "N", "Al", "Al", "Al", "Al", "Al", "Al", "Al", "Al", "Al", "N", "N", "N", "N", "N", "N", "N", "N", "N", "Al", "Al", "Al", "Al", "Al", "Al", "Al", "Al", "Al", "N", "N", "N", "N", "N", "N", "N", "N", "N", "Al", "Al", "Al", "Al", "Al", "Al", "Al", "Al", "Al", "N", "N", "N", "N", "N", "N", "N", "N", "N", "Al", "Al", "Al", "Al", "Al", "Al", "Al", "Al", "Al", "N", "N", "N", "N", "N", "N", "N", "N", "N", "Al", "Al", "Al", "Al", "Al", "Al", "Al", "Al", "Al", "N", "N", "N", "N", "N", "N", "N", "N", "N", "Al", "Al", "Al", "Al", "Al", "Al", "Al", "Al", "Y", "Al", "Ir", "Ir", "Ir", "Ir", "Y", "Y", "Y", "Y", "Ir", "Ir", "Ir", "Ir", "Y", "Y", "Y", "Y", "Ir", "Ir", "Ir", "Ir", "Y", "Y", "Y", "Y", "Ir", "Ir", "Ir", "Ir", "Y", "Y", "Y", "Y"], "cartesian_positions_angstrom": [[3.857, 0.428, -16.123], [8.561, 0.433, -16.158], [6.214, 4.505, -16.132], [-3.115, 7.17, -15.163], [3.993, 3.07, -15.074], [-0.885, 3.063, -15.077], [1.558, 7.297, -15.077], [1.544, 4.482, -14.096], [3.898, 5.838, -14.009], [-0.8, 5.836, -14.024], [1.555, 1.767, -14.013], [6.208, 1.79, -13.886], [6.208, 4.845, -12.732], [8.862, 0.264, -12.724], [3.56, 0.257, -12.731], [3.196, 3.523, -11.933], [1.557, 6.385, -11.934], [-0.097, 3.531, -11.931], [6.211, 5.356, -10.368], [9.3, 0.007, -10.365], [3.122, 0.007, -10.367], [0.051, 5.346, -10.311], [3.053, 5.347, -10.31], [1.551, 2.748, -10.31], [-1.496, 2.719, -10.298], [1.553, 7.998, -10.299], [4.598, 2.72, -10.297], [6.21, 1.79, -9.813], [-3.106, 7.169, -9.804], [4.693, 4.515, -9.638], [-0.048, 7.182, -9.638], [-1.589, 4.514, -9.637], [0.012, 1.743, -9.635], [3.153, 7.182, -9.635], [3.092, 1.742, -9.635], [1.552, 4.482, -9.52], [-3.106, 7.171, -7.845], [6.212, 1.792, -7.846], [-0.012, 7.165, -7.768], [4.659, 4.495, -7.768], [-1.554, 4.495, -7.768], [0.012, 1.785, -7.767], [3.118, 7.164, -7.766], [3.094, 1.785, -7.767], [1.553, 4.482, -7.69], [6.211, 0.013, -7.197], [7.752, 2.681, -7.197], [4.671, 2.681, -7.197], [-3.107, 5.4, -7.173], [-1.572, 8.057, -7.173], [-4.64, 8.057, -7.172], [-0.012, 5.385, -7.132], [3.118, 5.385, -7.131], [1.552, 2.675, -7.131], [0.004, -0.004, -5.283], [-1.557, 2.687, -5.295], [-3.106, 5.384, -5.283], [3.101, -0.004, -5.283], [1.553, 2.684, -5.259], [-0.005, 5.381, -5.259], [6.211, 0.002, -5.296], [4.662, 2.687, -5.295], [3.11, 5.381, -5.259], [3.104, 7.178, -4.675], [6.211, 1.792, -4.681], [4.663, 4.478, -4.675], [-3.106, 7.172, -4.668], [-0.006, 1.79, -4.675], [-1.558, 4.478, -4.675], [0.001, 7.178, -4.675], [3.111, 1.79, -4.675], [1.552, 4.482, -4.667], [3.106, 7.173, -2.781], [6.212, 1.793, -2.781], [4.659, 4.483, -2.781], [-3.106, 7.173, -2.781], [0.0, 1.793, -2.781], [-1.553, 4.483, -2.781], [0.0, 7.173, -2.781], [3.106, 1.793, -2.781], [1.553, 4.483, -2.781], [0.0, 0.0, -2.193], [-1.553, 2.69, -2.193], [-3.106, 5.38, -2.193], [3.106, 0.0, -2.193], [1.553, 2.69, -2.193], [0.0, 5.38, -2.193], [6.212, 0.0, -2.193], [4.659, 2.69, -2.193], [3.106, 5.38, -2.193], [0.0, 0.0, -0.294], [-1.553, 2.69, -0.294], [-3.106, 5.38, -0.294], [3.106, 0.0, -0.294], [1.553, 2.69, -0.294], [0.0, 5.38, -0.294], [6.212, 0.0, -0.294], [4.659, 2.69, -0.294], [3.106, 5.38, -0.294], [3.106, 7.173, 0.294], [6.212, 1.793, 0.294], [4.659, 4.483, 0.294], [-3.106, 7.173, 0.294], [0.0, 1.793, 0.294], [-1.553, 4.483, 0.294], [0.0, 7.173, 0.294], [3.106, 1.793, 0.294], [1.553, 4.483, 0.294], [3.106, 7.173, 2.193], [6.212, 1.793, 2.193], [4.659, 4.483, 2.193], [-3.106, 7.173, 2.193], [0.0, 1.793, 2.193], [-1.553, 4.483, 2.193], [0.0, 7.173, 2.193], [3.106, 1.793, 2.193], [1.553, 4.483, 2.193], [0.0, 0.0, 2.781], [-1.553, 2.69, 2.781], [-3.106, 5.38, 2.781], [3.106, 0.0, 2.781], [1.553, 2.69, 2.781], [0.0, 5.38, 2.781], [6.212, 0.0, 2.781], [4.659, 2.69, 2.781], [3.106, 5.38, 2.781], [0.004, 0.001, 4.685], [-1.561, 2.685, 4.687], [-3.106, 5.382, 4.679], [3.101, 0.0, 4.685], [1.553, 2.681, 4.682], [-0.01, 5.383, 4.687], [6.212, 0.009, 4.689], [4.666, 2.686, 4.686], [3.116, 5.383, 4.688], [3.108, 7.187, 5.262], [6.211, 1.796, 5.301], [4.675, 4.475, 5.268], [-3.106, 7.169, 5.284], [-0.01, 1.791, 5.268], [-1.569, 4.475, 5.269], [-0.002, 7.187, 5.262], [3.116, 1.791, 5.268], [1.552, 4.481, 5.222], [1.554, 4.483, 7.11], [3.108, 7.192, 7.169], [-0.002, 7.19, 7.169], [4.68, 4.469, 7.173], [-1.574, 4.47, 7.174], [3.119, 1.797, 7.175], [-0.013, 1.796, 7.176], [-3.105, 7.166, 7.195], [6.213, 1.794, 7.243], [3.116, 5.377, 7.637], [-0.008, 5.376, 7.639], [1.554, 2.693, 7.673], [1.553, 8.062, 7.783], [0.013, 0.006, 7.787], [3.093, 0.007, 7.787], [-1.548, 2.695, 7.817], [4.654, 2.694, 7.817], [6.212, 5.382, 7.823], [3.095, 5.358, 9.514], [0.012, 5.358, 9.518], [1.554, 2.744, 9.569], [9.259, 0.057, 9.675], [3.162, 0.058, 9.674], [1.551, 8.017, 9.75], [6.21, 5.276, 9.732], [-1.522, 2.707, 9.787], [4.626, 2.707, 9.787], [1.554, 4.52, 10.054], [3.169, 7.097, 10.182], [-0.067, 7.098, 10.183], [0.07, 1.817, 10.279], [3.036, 1.816, 10.283], [-1.488, 4.535, 10.29], [4.592, 4.534, 10.291], [6.21, 1.797, 10.392], [-3.106, 7.183, 11.008], [1.548, 7.198, 12.321], [1.554, 1.811, 12.471], [3.708, 5.858, 12.536], [-0.615, 5.86, 12.541], [6.202, 1.584, 12.884], [6.211, 4.377, 13.325], [8.63, 0.499, 13.443], [3.786, 0.491, 13.456], [1.549, 4.342, 13.463], [-3.108, 7.079, 14.514], [3.915, 3.115, 14.68], [-0.811, 3.122, 14.663], [1.54, 7.127, 14.762], [1.547, 1.748, 15.586], [-0.81, 5.787, 15.543], [6.22, 1.765, 15.662], [3.912, 5.794, 15.527], [3.884, 0.409, 16.64], [1.554, 4.459, 16.641], [8.543, 0.406, 16.598], [6.208, 4.452, 16.635], [-0.771, 3.121, 17.652], [-3.102, 7.13, 17.621], [3.879, 3.118, 17.614], [1.552, 7.122, 17.683], [1.549, 1.755, 18.651], [-0.784, 5.798, 18.688], [6.221, 1.76, 18.701], [3.891, 5.805, 18.664], [6.15, 4.418, 19.711], [8.55, 0.418, 19.7], [1.622, 4.411, 19.717], [3.882, 0.49, 19.709]]}, "structure_relaxed_in_r2scan": {"lattice_angstrom": [[9.318, 0.0, 0.0], [-4.659, 8.069, 0.0], [2.359, -1.38, 36.826]], "species": ["Ir", "Ir", "Ir", "Y", "Y", "Y", "Y", "Ir", "Ir", "Ir", "Ir", "Ir", "Y", "Y", "Y", "Y", "Y", "Y", "N", "N", "N", "N", "N", "N", "N", "N", "N", "Al", "Al", "Al", "Al", "Al", "Al", "Al", "Al", "Al", "N", "N", "N", "N", "N", "N", "N", "N", "N", "Al", "Al", "Al", "Al", "Al", "Al", "Al", "Al", "Al", "N", "N", "N", "N", "N", "N", "N", "N", "N", "Al", "Al", "Al", "Al", "Al", "Al", "Al", "Al", "Al", "N", "N", "N", "N", "N", "N", "N", "N", "N", "Al", "Al", "Al", "Al", "Al", "Al", "Al", "Al", "Al", "N", "N", "N", "N", "N", "N", "N", "N", "N", "Al", "Al", "Al", "Al", "Al", "Al", "Al", "Al", "Al", "N", "N", "N", "N", "N", "N", "N", "N", "N", "Al", "Al", "Al", "Al", "Al", "Al", "Al", "Al", "Al", "N", "N", "N", "N", "N", "N", "N", "N", "N", "Al", "Al", "Al", "Al", "Al", "Al", "Al", "Al", "Al", "N", "N", "N", "N", "N", "N", "N", "N", "N", "Al", "Al", "Al", "Al", "Al", "Al", "Al", "Al", "Al", "N", "N", "N", "N", "N", "N", "N", "N", "N", "Al", "Al", "Al", "Al", "Al", "Al", "Al", "Al", "Y", "Al", "Ir", "Ir", "Ir", "Ir", "Y", "Y", "Y", "Y", "Ir", "Ir", "Ir", "Ir", "Y", "Y", "Y", "Y", "Ir", "Ir", "Ir", "Ir", "Y", "Y", "Y", "Y", "Ir", "Ir", "Ir", "Ir", "Y", "Y", "Y", "Y"], "cartesian_positions_angstrom": [[3.876, 0.438, -16.097], [8.549, 0.437, -16.119], [6.216, 4.488, -16.106], [-3.113, 7.171, -15.164], [3.927, 3.103, -15.103], [-0.85, 3.088, -15.076], [1.557, 7.255, -15.082], [1.552, 4.48, -14.056], [3.922, 5.861, -13.999], [-0.825, 5.852, -14.017], [1.545, 1.74, -14.007], [6.19, 1.797, -13.992], [6.206, 4.803, -12.74], [8.814, 0.293, -12.717], [3.601, 0.285, -12.734], [3.208, 3.523, -11.946], [1.556, 6.401, -11.942], [-0.107, 3.533, -11.938], [6.211, 5.354, -10.34], [9.296, 0.013, -10.334], [3.128, 0.013, -10.339], [0.051, 5.35, -10.277], [3.055, 5.35, -10.276], [1.553, 2.75, -10.277], [-1.493, 2.724, -10.273], [1.554, 8.0, -10.27], [4.599, 2.724, -10.278], [6.212, 1.793, -9.834], [-3.105, 7.172, -9.82], [4.692, 4.518, -9.634], [-0.047, 7.184, -9.632], [-1.588, 4.519, -9.632], [0.015, 1.748, -9.63], [3.153, 7.183, -9.629], [3.092, 1.747, -9.633], [1.554, 4.484, -9.515], [-3.106, 7.172, -7.83], [6.211, 1.793, -7.842], [-0.011, 7.167, -7.75], [4.659, 4.496, -7.752], [-1.553, 4.495, -7.75], [0.011, 1.788, -7.749], [3.118, 7.166, -7.748], [3.096, 1.787, -7.751], [1.552, 4.483, -7.673], [6.212, 0.016, -7.202], [7.75, 2.681, -7.202], [4.673, 2.682, -7.202], [-3.106, 5.402, -7.176], [-1.573, 8.058, -7.176], [-4.639, 8.058, -7.176], [-0.012, 5.387, -7.134], [3.118, 5.386, -7.133], [1.554, 2.676, -7.134], [0.005, -0.003, -5.275], [-1.556, 2.689, -5.29], [-3.107, 5.385, -5.276], [3.102, -0.002, -5.276], [1.553, 2.686, -5.252], [-0.004, 5.381, -5.252], [6.211, 0.004, -5.29], [4.662, 2.687, -5.29], [3.11, 5.382, -5.252], [3.105, 7.179, -4.68], [6.212, 1.793, -4.685], [4.663, 4.479, -4.679], [-3.105, 7.173, -4.673], [-0.005, 1.791, -4.68], [-1.558, 4.48, -4.68], [0.0, 7.178, -4.68], [3.111, 1.791, -4.679], [1.553, 4.483, -4.672], [3.106, 7.173, -2.781], [6.212, 1.793, -2.781], [4.659, 4.483, -2.781], [-3.106, 7.173, -2.781], [0.0, 1.793, -2.781], [-1.553, 4.483, -2.781], [0.0, 7.173, -2.781], [3.106, 1.793, -2.781], [1.553, 4.483, -2.781], [0.0, 0.0, -2.193], [-1.553, 2.69, -2.193], [-3.106, 5.38, -2.193], [3.106, 0.0, -2.193], [1.553, 2.69, -2.193], [0.0, 5.38, -2.193], [6.212, 0.0, -2.193], [4.659, 2.69, -2.193], [3.106, 5.38, -2.193], [0.0, 0.0, -0.294], [-1.553, 2.69, -0.294], [-3.106, 5.38, -0.294], [3.106, 0.0, -0.294], [1.553, 2.69, -0.294], [0.0, 5.38, -0.294], [6.212, 0.0, -0.294], [4.659, 2.69, -0.294], [3.106, 5.38, -0.294], [3.106, 7.173, 0.294], [6.212, 1.793, 0.294], [4.659, 4.483, 0.294], [-3.106, 7.173, 0.294], [0.0, 1.793, 0.294], [-1.553, 4.483, 0.294], [0.0, 7.173, 0.294], [3.106, 1.793, 0.294], [1.553, 4.483, 0.294], [3.106, 7.173, 2.193], [6.212, 1.793, 2.193], [4.659, 4.483, 2.193], [-3.106, 7.173, 2.193], [0.0, 1.793, 2.193], [-1.553, 4.483, 2.193], [0.0, 7.173, 2.193], [3.106, 1.793, 2.193], [1.553, 4.483, 2.193], [0.0, 0.0, 2.781], [-1.553, 2.69, 2.781], [-3.106, 5.38, 2.781], [3.106, 0.0, 2.781], [1.553, 2.69, 2.781], [0.0, 5.38, 2.781], [6.212, 0.0, 2.781], [4.659, 2.69, 2.781], [3.106, 5.38, 2.781], [0.004, 0.001, 4.678], [-1.561, 2.684, 4.681], [-3.106, 5.381, 4.673], [3.102, 0.001, 4.678], [1.552, 2.68, 4.674], [-0.01, 5.382, 4.678], [6.211, 0.008, 4.682], [4.666, 2.684, 4.68], [3.115, 5.383, 4.678], [3.108, 7.185, 5.267], [6.211, 1.794, 5.31], [4.673, 4.473, 5.272], [-3.106, 7.169, 5.288], [-0.01, 1.79, 5.275], [-1.568, 4.474, 5.273], [-0.003, 7.184, 5.268], [3.114, 1.791, 5.274], [1.552, 4.48, 5.226], [1.55, 4.481, 7.099], [3.108, 7.187, 7.162], [-0.002, 7.187, 7.164], [4.678, 4.467, 7.165], [-1.572, 4.466, 7.168], [3.118, 1.796, 7.172], [-0.013, 1.796, 7.174], [-3.107, 7.165, 7.189], [6.21, 1.792, 7.239], [3.113, 5.372, 7.648], [-0.009, 5.374, 7.654], [1.553, 2.694, 7.689], [1.554, 8.057, 7.797], [0.011, 0.005, 7.797], [3.094, 0.004, 7.796], [-1.55, 2.693, 7.836], [4.652, 2.694, 7.836], [6.21, 5.376, 7.826], [3.091, 5.355, 9.508], [0.012, 5.358, 9.52], [1.553, 2.744, 9.573], [9.253, 0.061, 9.671], [3.17, 0.06, 9.67], [1.555, 8.019, 9.744], [6.211, 5.273, 9.718], [-1.525, 2.707, 9.79], [4.627, 2.708, 9.786], [1.554, 4.52, 10.066], [3.168, 7.095, 10.188], [-0.059, 7.104, 10.19], [0.068, 1.815, 10.288], [3.038, 1.812, 10.29], [-1.491, 4.538, 10.295], [4.591, 4.541, 10.3], [6.208, 1.79, 10.405], [-3.107, 7.183, 11.008], [1.56, 7.216, 12.346], [1.551, 1.84, 12.468], [3.73, 5.888, 12.536], [-0.606, 5.882, 12.534], [6.195, 1.59, 12.886], [6.218, 4.374, 13.326], [8.629, 0.526, 13.425], [3.788, 0.51, 13.448], [1.575, 4.375, 13.484], [-3.116, 7.078, 14.448], [3.916, 3.13, 14.674], [-0.797, 3.133, 14.65], [1.546, 7.14, 14.773], [1.544, 1.752, 15.573], [-0.814, 5.804, 15.536], [6.228, 1.769, 15.678], [3.926, 5.818, 15.538], [3.89, 0.412, 16.648], [1.56, 4.477, 16.608], [8.548, 0.408, 16.625], [6.218, 4.459, 16.634], [-0.75, 3.121, 17.649], [-3.093, 7.133, 17.629], [3.882, 3.126, 17.617], [1.565, 7.123, 17.698], [1.579, 1.757, 18.658], [-0.767, 5.8, 18.678], [6.228, 1.757, 18.705], [3.91, 5.795, 18.692], [6.184, 4.412, 19.715], [8.576, 0.416, 19.735], [1.629, 4.413, 19.723], [3.891, 0.474, 19.712]]}}], "notes_on_the_results": {"notes": ["in 1 of its 2 cells the two crystals have mixed, so the interface isn't abrupt: the barrier there is that of the mixed layer found, and not of the contact's own crystal and face, and the interface energy includes the heat of that reaction, as far as this thin cell and short search let it go", "the search could add or remove atoms at the chemical potentials given, as if from a reservoir, and the interface energy includes what that gained; had the two crystals been their only source, with pure elements left over, the same cells would give 1.78 J/m², or less if those elements reacted in turn"]}, "run_times": ["structure search with the learned potential PET-MAD, 2 runs (165 to 213 atoms): 606 to 785 s each on 16 vCPUs (AMD EPYC, Intel Xeon).", "r²SCAN relaxation in our DFT code, 2 runs (165 to 213 atoms): 105 to 266 s each on 16 vCPUs (AMD EPYC).", "r²SCAN single point in our DFT code (165 atoms): 508 s on 16 vCPUs (AMD EPYC).", "r²SCAN single point in our DFT code (213 atoms): 188 s on 16 vCPUs (AMD EPYC)."]}